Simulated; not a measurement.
{"step": "H in the O vacancy → the vacancy + H on a nearby anion, in a cell of charge +1", "site": "a vacancy of O", "place": "2.5 Å into the amorphous InGa₃Zn₂O₈ from interface 1, amorphous InGa₃Zn₂O₈ under amorphous HfO₂", "stack": "amorphous HfO₂ on amorphous InGa₃Zn₂O₈", "series": ["the reactions of one O vacancy (at O227, a vacancy of O) in a stack of amorphous HfO₂ on amorphous InGa₃Zn₂O₈, by the reagent", "the step H in the O vacancy → the vacancy + H on a nearby anion, in a cell of charge +1, at the O vacancy of amorphous InGa₃Zn₂O₈ in a stack of amorphous HfO₂ on amorphous InGa₃Zn₂O₈, by its depth at interface 1, amorphous InGa₃Zn₂O₈ under amorphous HfO₂", "H in the O vacancy → the vacancy + H on a nearby anion, in a cell of charge +1, at the vacancy that O227 leaves in a stack of amorphous HfO₂ on amorphous InGa₃Zn₂O₈, and in stacks made from the same glass, by the channel's share of In among In and Ga"], "model": "The clean cell has 260 atoms and is 11.0 × 11.0 Å in the plane. It repeats 14 Å of amorphous InGa₃Zn₂O₈ and 12 Å of amorphous HfO₂, with no vacuum. The periodic stack has 14 Å of amorphous InGa₃Zn₂O₈ and 12 Å of amorphous HfO₂, with two abrupt interfaces and no hydrogen. Both glasses were melted and quenched together, with walls to keep their cations from mixing, on the learned potential NEP89, and then annealed on the learned potential PET-MAD, while a restraint kept the layers from polarising along the normal. This one was chosen from 8 that r²SCAN relaxed, by their energies, gaps, built-in fields and odd coordinations. It was quenched as InGaZnO₄, and Ga then replaced half of the In, evenly in depth and on the sites with fewer neighbours. r²SCAN aged it by keeping whichever of 601 local disturbances lowered it, and relaxed its atoms and its period at a fixed area. The glass rearranged on that replacement, with atoms moving by up to 2.3 Å, so a site may have other neighbours than in the InGaZnO₄ stack. It is one model of many possible local structures.", "method": "Plane-wave PAW DFT in our DFT code, with waves that fade out about a cutoff of 510 eV and end at 561, the one k-point (¼, ¼, ¼) and 0.01 eV of Gaussian smearing. A model of springs sketched routes for this step, with its possible partners and the sides from which they meet. A learned potential followed those, and proposed 4 routes. The meta-GGA r²SCAN took a single point at each one's top, and relaxed the ends of the lowest 1, with all atoms free in a fixed lattice. It ran a climbing-image nudged elastic band of five inner images on 1 of them. The screened hybrid HSE06 then relaxed that route's ends and band again. The values in the double range-separated hybrid HISS are single points on HSE06's structures. A charge's periodic images are removed by this study's own solution of Komsa and Pasquarello's model for layered dielectrics. A band edge is the bulk's in the same functional, lined up by the potential in its layer. Every functional's start, top and end were solved with a search for lower electronic states. This is one step at one site of one model, and another mechanism can be lower. The energies have no vibrations, tunnelling or temperature.", "known_errors": "Against 10 measured activation energies of H₂'s reaction with dangling bonds and of the H's loss, with zero-point terms, HSE06 was 0.35 eV off on average (16% of their size). That missed our marks, but beat predicting no change between like cases. The others' mean misses were: HISS 0.36 eV (17%), r²SCAN 0.39 eV (18%). At the Si and Ge of a channel, its barriers counted from H₂ in the gas were on average 0.33 eV too low (21%), and its energies to free an H atom 0.48 eV too high (18%). Some of the measured barriers count from H₂ dissolved in the oxide, which could move that first error by 0.1 eV (6%) either way. Those are all in Si, SiGe, SiC or SiO₂, and no other material's, passivant's or step's energy was checked. In 162 cases drawn at random, a wider search from another seed found a top over 0.1 eV lower in r²SCAN for 11, by up to 1.05 eV (65% of its barrier). In 124 cases, VASP's r²SCAN barrier on the same structures differed by 0.01 eV on average (0.9%).", "conventions": "The reaction energy is the end's less the start's. Each is this route's own local minimum, with the reactants or the products side by side, and their lowest form can lie well under it. Atoms keep their numbers in the clean stack, but for added ones and the site's own H, which follow those, and z runs across the layers. Each near atom is given in one periodic image, so a bond may cross the cell's edge. An IAO charge is an atom's charge in our DFT code's intrinsic atomic orbitals. This thin cell's gap is wider than the bulk's, so it can hold a carrier on atoms that it would leave in a thick layer.", "bonds_in_HSE06": {"broken": ["Ga12–H261", "In26–H261", "Zn57–O85"], "formed": ["Ga12–In26", "O85–H261"]}, "barrier_eV": {"HSE06": 0.78, "HISS": 1.0, "r²SCAN": 0.75}, "reverse_barrier_eV": {"HSE06": 0.82, "HISS": 0.87, "r²SCAN": 0.72}, "reaction_energy_eV": {"HSE06": -0.04, "HISS": 0.13, "r²SCAN": 0.03}, "agreement_of_the_functionals": {"spread_of_the_barrier": "0.25 eV, or 32% of HSE06's barrier", "all_give_the_reaction_energy_one_sign": false}, "paths": {"HSE06": {"distance_along_it_angstrom": [0.0, 0.38, 0.76, 1.17, 1.6, 2.12, 2.61], "uncorrected_energy_eV": [0.0, 0.07, 0.32, 0.78, 0.24, 0.02, -0.02], "lengths_angstrom": {"Ga12–In26": [3.38, 3.38, 3.29, 3.18, 3.04, 2.92, 2.88], "Ga12–H261": [1.62, 1.6, 1.62, 1.87, 2.25, 2.59, 2.77], "Ga21–H261": [2.58, 2.49, 2.4, 2.26, 2.21, 2.28, 2.33], "In26–H261": [2.09, 2.34, 2.51, 2.58, 2.66, 2.79, 2.94], "Zn57–O85": [1.97, 1.96, 2.0, 2.09, 2.2, 2.29, 2.52], "O85–H261": [2.5, 2.28, 1.91, 1.38, 1.01, 0.98, 0.97]}}, "r²SCAN": {"distance_along_it_angstrom": [0.0, 0.4, 0.79, 1.17, 1.64, 2.12, 2.55], "uncorrected_energy_eV": [0.0, 0.08, 0.35, 0.75, 0.25, 0.07, 0.03], "lengths_angstrom": {"Ga12–In26": [3.37, 3.34, 3.25, 3.15, 3.01, 2.9, 2.88], "Ga12–H261": [1.62, 1.59, 1.63, 1.86, 2.28, 2.59, 2.79], "Ga21–H261": [2.57, 2.47, 2.38, 2.26, 2.22, 2.29, 2.35], "In26–H261": [2.08, 2.32, 2.5, 2.58, 2.68, 2.8, 2.96], "Zn57–O85": [1.97, 1.97, 2.01, 2.1, 2.2, 2.3, 2.45], "O85–H261": [2.51, 2.27, 1.87, 1.38, 1.01, 0.98, 0.97]}}}, "hydrogen's_vibrations_in_r²SCAN": {"moving_atoms_with_all_others_held": ["H261"], "harmonic_modes_per_cm": {"start": [691, 761, 1687], "top": ["1152i", 923, 1091], "end": [745, 833, 3505]}, "zero_point_energy_to_add_eV": {"barrier": {"H": -0.07, "D": -0.049}, "reverse_barrier": {"H": -0.19, "D": -0.135}, "reaction_energy": {"H": 0.121, "D": 0.085}}}, "rates": {"about": "Estimates as (kT/h) exp(−barrier/kT), with any zero-point term above, and with no entropy or tunnelling. They are for atoms that already lie as at that end, so the supply of a reactant isn't in them. A barrier under 0.15 eV has none, nor has a path with no top between its ends, or an end that is held or that lies over a dip. The isotope ratio is from the harmonic partition functions of the modes above. An error of 0.1 eV is a factor of 18 at 125 °C, and of 6 at 400 °C.", "forward at 125 °C": {"log10_per_second": {"HSE06": 3.9, "HISS": 1.1, "r²SCAN": 4.3}, "spread_in_decades": 3.2, "rate_over_that_with_D_for_every_moving_H": 2.0}, "forward at 400 °C": {"log10_per_second": {"HSE06": 7.8, "HISS": 6.2, "r²SCAN": 8.1}, "spread_in_decades": 1.9, "rate_over_that_with_D_for_every_moving_H": 1.6}, "reverse at 125 °C": {"log10_per_second": {"HSE06": 4.9, "HISS": 4.3, "r²SCAN": 6.2}, "spread_in_decades": 1.9, "rate_over_that_with_D_for_every_moving_H": 5.4}, "reverse at 400 °C": {"log10_per_second": {"HSE06": 8.4, "HISS": 8.1, "r²SCAN": 9.2}, "spread_in_decades": 1.1, "rate_over_that_with_D_for_every_moving_H": 2.8}}, "electrons_in_HSE06": {"gap of amorphous InGa₃Zn₂O₈, eV": 2.86, "start": {"iao_charges": {"H261": -0.17, "Ga12": 0.94, "Ga21": 1.02, "In26": 1.15, "O85": -1.09}}, "top": {"iao_charges": {"H261": 0.13, "Ga12": 0.66, "Ga21": 1.03, "In26": 1.09, "O85": -0.97}, "localised orbitals over the valence edge of amorphous InGa₃Zn₂O₈": [{"eV": 0.81, "spin": "both", "filling": 1.0, "largest_shares": {"H261": 0.21, "O85": 0.2, "Ga12": 0.15, "O196": 0.09}}, {"eV": 4.49, "spin": "both", "filling": 0.0, "largest_shares": {"In26": 0.16, "H261": 0.06, "Ga12": 0.05, "O95": 0.05}}]}, "end": {"iao_charges": {"H261": 0.39, "Ga12": 0.63, "Ga21": 1.04, "In26": 0.9, "O85": -0.84}, "localised orbitals over the valence edge of amorphous InGa₃Zn₂O₈": [{"eV": 1.08, "spin": "both", "filling": 1.0, "largest_shares": {"Ga12": 0.26, "In26": 0.14, "O196": 0.1, "O112": 0.07}}]}}, "ends_in_HSE06": {"start": [{"atom": "H261", "bonds_angstrom": {"Ga12": 1.625, "In26": 2.094}, "bond_angles_degrees": [130.0]}, {"atom": "Ga12", "bonds_angstrom": {"H261": 1.625, "O212": 1.822, "O196": 1.839, "O112": 1.875}, "bond_angles_degrees": [96.2, 99.1, 102.6, 109.3, 122.3, 128.9]}, {"atom": "Ga21", "bonds_angstrom": {"O85": 1.775, "O213": 1.832, "O197": 1.859, "O251": 1.909}, "bond_angles_degrees": [84.3, 100.8, 104.7, 108.1, 110.4, 139.3]}, {"atom": "In26", "bonds_angstrom": {"O191": 2.057, "H261": 2.094, "O95": 2.104, "O251": 2.179, "O105": 2.181, "O211": 2.302}}, {"atom": "O85", "bonds_angstrom": {"Ga21": 1.775, "Zn41": 1.959, "Zn57": 1.967}, "bond_angles_degrees": [97.8, 129.2, 129.2]}], "end": [{"atom": "H261", "bonds_angstrom": {"O85": 0.968}}, {"atom": "Ga12", "bonds_angstrom": {"O196": 1.897, "O212": 1.904, "O112": 1.97, "In26": 2.879}, "bond_angles_degrees": [88.2, 89.9, 99.3, 99.6, 118.0, 159.5]}, {"atom": "Ga21", "bonds_angstrom": {"O213": 1.811, "O197": 1.834, "O85": 1.851, "O251": 1.869}, "bond_angles_degrees": [87.1, 103.6, 105.2, 106.2, 107.8, 140.8]}, {"atom": "In26", "bonds_angstrom": {"O191": 2.108, "O95": 2.14, "O251": 2.264, "O105": 2.323, "O211": 2.393, "Ga12": 2.879}}, {"atom": "O85", "bonds_angstrom": {"H261": 0.968, "Ga21": 1.851, "Zn41": 2.101}, "bond_angles_degrees": [96.5, 102.0, 107.6]}]}, "near_atoms_in_HSE06_angstrom": {"start": {"H261": [-0.01, -0.29, -0.85], "O85": [-0.49, 1.11, 1.17], "Ga12": [1.35, -1.05, -1.28], "Ga21": [-0.27, 2.2, -0.22], "In26": [-1.87, -0.22, -1.8], "Zn57": [0.79, 0.62, 2.58], "Zn41": [-2.45, 1.15, 1.23], "O251": [-1.73, 1.92, -1.42], "O237": [2.44, 0.54, 1.48], "O191": [-3.01, -0.25, -0.09], "O197": [0.75, 2.32, -1.77], "O196": [0.68, -2.75, -1.51], "O212": [2.77, -1.54, -0.23], "O112": [1.97, -0.01, -2.71], "Zn51": [-0.93, -3.35, -0.36], "Ga20": [2.55, 1.79, -1.9], "O211": [-0.82, 0.7, -3.63], "O95": [-2.16, -2.22, -2.39], "O82": [2.91, 2.73, -0.08], "O213": [-0.57, 3.93, 0.28], "Ga29": [-0.75, 2.49, -3.09], "O73": [-0.19, 1.13, 4.14], "O84": [-3.21, 1.07, 3.0], "Ga19": [-3.33, 3.0, -1.31], "Ga33": [0.12, 5.17, -0.92]}, "top, those over 0.1 Å from the start": {"H261": [0.0, 0.0, 0.0], "O85": [-0.4, 0.9, 0.96], "Ga12": [1.19, -0.94, -1.09]}, "end, those over 0.1 Å from the start": {"H261": [-0.33, 0.16, 0.85], "Ga12": [1.14, -0.97, -1.21], "Ga21": [-0.25, 2.18, -0.33], "In26": [-1.62, -0.32, -1.74], "Zn57": [1.24, 0.84, 2.96], "Zn41": [-2.58, 1.16, 1.19], "O211": [-0.77, 0.73, -3.72], "O213": [-0.49, 3.86, 0.3]}}, "run_times": ["r²SCAN relaxation in our DFT code (260 atoms): 227 s on 16 vCPUs (AMD EPYC).", "r²SCAN single point with a search for lower states in our DFT code, 4 runs (260 atoms): 201 to 303 s each on 32 vCPUs (AMD EPYC).", "sketches of the reaction's routes from a model of springs: 4 s on 2 vCPUs (AMD EPYC).", "searches for saddles and their ends with a learned potential, and not DFT (260 atoms): 62 s on one shared H100.", "r²SCAN single point in our DFT code, 4 runs (260 atoms): 83 to 105 s each on 16 vCPUs (AMD EPYC, Intel Xeon).", "r²SCAN relaxation of a reaction's end in our DFT code, 2 runs (260 atoms): 211 to 287 s each on 16 vCPUs (AMD EPYC).", "r²SCAN elastic band in our DFT code (260 atoms): 859 s on 32 vCPUs (AMD EPYC).", "HSE06 relaxation in our DFT code (260 atoms): 405 s on 32 vCPUs (AMD EPYC).", "HSE06 single point with a search for lower states in our DFT code (260 atoms): 1,134 s on 32 vCPUs (AMD EPYC).", "HSE06 relaxation of a reaction's end in our DFT code (260 atoms): 21 s on one H200.", "HSE06 relaxation of a reaction's end in our DFT code (260 atoms): 22 s on one H100.", "HSE06 elastic band in our DFT code (260 atoms): 136 s on one H200.", "HSE06 single point with a search for lower states in our DFT code, 3 runs (260 atoms): 62 to 75 s each on one H200.", "HISS single point with a search for lower states in our DFT code, 2 runs (260 atoms): 85 to 90 s each on one H100.", "HISS single point with a search for lower states in our DFT code (260 atoms): 1,857 s on 32 vCPUs (Intel Xeon).", "HISS single point with a search for lower states in our DFT code (260 atoms): 101 s on one H200.", "r²SCAN displacements of hydrogen in our DFT code, 3 runs (260 atoms): 327 to 399 s each on 16 vCPUs (AMD EPYC, Intel Xeon)."]}